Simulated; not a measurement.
{"step": "Ti(CH3)Cl3* + H* → Ti(CH3)Cl2* + HCl*", "face": "Ti₅Si₃(0001)", "about": "Part of a network of reactions for the thermal atomic layer deposition of Ti5Si3 on itself. The slab was cut from the crystal at rev-vdW-DF2's lattice (a = 7.444, c = 5.105 Å), and is 7.7 Å thick, with its lowest 53% of atoms held and Si and Ti outermost. In rev-vdW-DF2 it had the lowest surface energy of 13 endings of 3 low-index faces that aren't polar, each in its smallest cell, at chemical potentials midway between those of the film's equilibria with its two neighbouring solids. It's a magnet in rev-vdW-DF2, with up to 0.3 μB on an atom, and the learned potentials that proposed its structures take no spin. In rev-vdW-DF2's tests of this slab with Cl, CO and an adatom, a finer k-mesh than the energies' moved an energy of adsorption by up to 0.005 eV (0.2%), and more held layers by 0.08 eV (3.8%), where the percentages are of those energies' mean size. The moments lie in the slab's held underside, and the calculated crystal has none. They vary by a few μB a cell with the method and the k-mesh, at little cost in energy. r²SCAN+rVV10 would make the clean slab a stronger magnet, and 10 meV an atom lower than without spin, but that state isn't used.", "method": "Plane-wave PAW DFT in our DFT code. rev-vdW-DF2 made the structures and vibrations, from starts that learned potentials proposed, and r²SCAN+rVV10, optB88-vdW and RPBE are single points on those structures. optB88-vdW is close kin to rev-vdW-DF2, so their agreement shows little, and RPBE has no dispersion, so it binds large fragments too weakly. A star marks what is adsorbed. Each fragment is alone in its cell on a clean face, where a film that grows is crowded and rough. Energies are electronic, with no zero-point energy unless they say so. The slab is Ti54Si36, with its lowest 48 atoms held, in a cell of 1.44 nm² by 22.5 Å, with a dipole correction. Its k-mesh is 2×2 shifted for structures and 3×3 shifted for energies, which are extrapolated from a Gaussian smearing of 0.2 eV. Each energy had a search for lower electronic states. rev-vdW-DF2's also tested for a magnet, and the other methods have spin only where it found one. Wavenumbers are with the slab held still, so by the reduced mass the stretch of a bond to one of its atoms is too low, by up to about half where that atom is much the lighter. Reactants and products are each at their lowest found, and apart, from runs that aren't among those timed here. For a metal complex that any cycle doses, a whole silane, H2, O2, O3 and N2O, that is only among the forms in which it lands from the gas. Atoms count as bonded within 1.22 times the sum of their covalent radii plus 0.1 Å, and hollows of different stacking aren't told apart.", "search": "The learned potential PET-MAD began 36 scans and 80 guesses with the bonds half made, and refined the lowest. DFT tried 1 of the lowest paths, and a lower one may exist. Moves between sites and conformers are taken to be faster than the step. One calculator jumped between all these structures, which is the likely cause of any warning on its trajectory's energy.", "known_errors": ["Against 15 barriers of small molecules on Ru, Rh, Ir and NiAl, derived from measurements (three are those of functionals that match molecular beams, one of them RPBE), the mean absolute error was 0.41 eV (46% of the mean size) in rev-vdW-DF2, 0.50 (55%) in r²SCAN+rVV10, 0.35 (39%) in optB88-vdW and 0.16 (18%) in RPBE. On average rev-vdW-DF2 put the 7 from the gas 0.56 eV (77%) too low, the 5 splittings on the surface 0.29 eV (31%) too low and the 3 recombinations 0.28 eV (22%) too high. In rev-vdW-DF2, 29 differences between them of over 0.2 eV (0.87 on average) were 58% off, and 86% had the right sign. So rev-vdW-DF2 missed our pass mark (0.2 eV and 25%, with differences under 50% off and 85% right in sign). RPBE met it. Trends between faces are barely tested. No measured case had a halogen, a precursor or a large ligand, or was on Mo or a silicide.", "In all 26 whole reactions that were checked against tabulated enthalpies (of metal halides, carbonyls and RuO₄), all four methods put the way from the gaseous precursor to the film too far uphill, by a mean 1.6 to 1.9 eV a molecule (47% to 57% of the mean size). Their spread doesn't show this error, and how it's shared among the steps is unknown.", "A random 162 steps were searched again on PET-MAD alone, about three times as hard and from another seed. In rev-vdW-DF2 its top was over 0.1 eV lower (about 14% of a typical barrier) in 24, and that much higher in 11. Only 10 of the lower ones were converged saddles that lead to the products, and those were at most 0.5 eV lower.", "As a test of the program alone, VASP made r²SCAN+rVV10 single points on the same structures for 1099 steps of smaller fragments without spin. Its barriers differed from our DFT code's by a mean 0.004 eV (0.6% of their mean size), and by at most 0.03."], "outcome": "On the lowest proposed path DFT found no saddle, and its products relaxed straight back to the reactants. The path may rise further, so the barrier is a lower bound for it. The top is no stationary point: DFT relaxed it with its reacting coordinates held where PET-MAD's path was highest, and with springs on any other bond within the adsorbate that was about to part.", "reaction_energy_eV": {"rev-vdW-DF2": 1.79, "r²SCAN+rVV10": 1.91, "optB88-vdW": 1.84, "RPBE": 1.7, "range": "0.21 eV, 12% of their mean size (0.12 eV without RPBE)", "signs": "agree"}, "in_rev-vdW-DF2": {"apart": {"Ti(CH3)Cl3*": "Ti to 3 Si and 4 Ti; Cl to 1 Ti (×3)", "H*": "H to 3 Ti", "Ti(CH3)Cl2*": "Ti to 3 Si and 4 Ti; C to 1 Ti; Cl to 1 Ti (×2)", "HCl*": "Cl to 1 Ti"}, "along_the_path": {"before": {"eV_against_the_top_on_the_structures_mesh": -3.24, "parting_Ti1–Cl6_Å": 2.43, "forming_Cl6–H9_Å": 3.26, "bonded": "Ti to 1 Si and 2 Ti; C to 3 Ti; H to 1 Ti (×2); Cl to 1 Ti (×3); H to 3 Ti"}, "top": {"eV_against_the_top_on_the_structures_mesh": 0.0, "parting_Ti1–Cl6_Å": 4.43, "forming_Cl6–H9_Å": 1.34, "bonded": "Ti to 1 Si and 2 Ti; C to 3 Ti; H to 2 Ti (×2); Cl to 1 Ti (×3); H to 1 Ti"}}, "at_the_top": {"bonds_to_the_slab_Å": {"Ti1–Si(s)": [2.46], "Ti1–Ti(s)": [2.76, 2.76], "C2–Ti(s)": [2.42, 2.42, 2.42], "H3–Ti(s)": [2.04, 2.05], "H5–Ti(s)": [2.04, 2.05], "Cl6–Ti(s)": [2.6], "Cl7–Ti(s)": [2.6], "Cl8–Ti(s)": [2.6], "H9–Ti(s)": [2.12]}, "own_bonds_Å": {"Ti1–C2": 2.07, "C2–H3": 1.19, "C2–H4": 1.11, "C2–H5": 1.19, "Ti1–Cl7": 2.33, "Ti1–Cl8": 2.33, "Cl6–H9": 1.34}, "bader_charge_e": -1.24, "bader_charges_e": {"Ti1": 1.38, "C2": -0.78, "H3": -0.06, "H4": 0.05, "H5": -0.06, "Cl6": -0.44, "Cl7": -0.66, "Cl8": -0.66, "H9": -0.01}, "work_function_eV": {"clean": 4.54, "with_it": 4.34}, "d_band_centre_of_the_bonded_atoms_when_clean_eV": 0.95, "moment_of_the_cell_μB": {"clean": 2.07, "with_it": 1.29}, "largest_move_of_a_slab_atom_Å": 0.32, "wavenumbers_cm-1": "547i 197i 77 83 93 104 116 131 132 165 228 281 309 344 354 383 502 562 582 997 1197 1326 1339 1898 1908 1946 2840", "structure_Å": "Ti1 0.00 0.00 2.08; C2 -1.71 0.99 1.46; H3 -1.71 2.12 1.11; H4 -1.97 1.14 2.53; H5 -2.69 0.42 1.11; Cl6 3.82 -2.21 2.51; Cl7 -1.36 -1.82 2.56; Cl8 0.90 2.09 2.56; H9 4.58 -2.64 1.49; Ti(s) -1.64 -1.02 0.11; Ti(s) 0.07 1.93 0.11; Si(s) 0.91 -0.52 -0.14; Ti(s) -3.15 1.82 -0.30; Ti(s) 3.29 -1.90 -0.03"}}, "doubts": ["Some of these results are doubtful; see the notes after them."], "notes_on_the_results": {"doubts": ["Ti(CH3)Cl3* has no spin in r²SCAN+rVV10, which would make the slab a stronger magnet. Its energy includes rev-vdW-DF2's change with spin less the clean slab's, of -0.03 eV.", "Ti(CH3)Cl3* had the program's warning on its electronic state: unconfirmed state.", "H* has no spin in r²SCAN+rVV10, which would make the slab a stronger magnet. Its energy includes rev-vdW-DF2's change with spin less the clean slab's, of -0.03 eV.", "H* had the program's warning on its electronic state: changed order, unconfirmed state.", "Ti(CH3)Cl2* has no spin in r²SCAN+rVV10, which would make the slab a stronger magnet. Its energy includes rev-vdW-DF2's change with spin less the clean slab's, of -0.03 eV.", "Ti(CH3)Cl2* had the program's warning on its electronic state: unconfirmed state.", "HCl* has no spin in r²SCAN+rVV10, which would make the slab a stronger magnet. Its energy includes rev-vdW-DF2's change with spin less the clean slab's, of -0.01 eV.", "HCl* had the program's warning on its electronic state: unconfirmed state.", "The top has no spin in r²SCAN+rVV10, which would make the slab a stronger magnet. Its energy includes rev-vdW-DF2's change with spin less the clean slab's, of 0.00 eV.", "The top had the program's warning on its electronic state: unconfirmed state."]}, "run_times": ["a search for a fragment's poses with the learned potential PET-MAD (98 atoms): 937 s on 16 vCPUs (Intel Xeon).", "a search for a step's saddles with the learned potential PET-MAD (99 atoms): 1,551 s on 16 vCPUs (AMD EPYC).", "rev-vdW-DF2 search for a saddle and its ends in our DFT code, with the learned potential PET-MAD choosing the steps (99 atoms): 2,246 s on 16 vCPUs (Intel Xeon).", "rev-vdW-DF2 relaxation of a slab in our DFT code (90 atoms): 360 s on 16 vCPUs (AMD EPYC).", "rev-vdW-DF2 single point on a slab in our DFT code, with a search for lower electronic states, 5 runs (90 to 99 atoms): 72 to 2,087 s each on 16 vCPUs (AMD EPYC, Intel Xeon).", "r²SCAN+rVV10 single point on a slab in our DFT code, with a search for lower electronic states, 2 runs (90 to 99 atoms): 187 to 292 s each on 16 vCPUs (AMD EPYC).", "optB88-vdW single point on a slab in our DFT code, with a search for lower electronic states, 2 runs (90 to 99 atoms): 1,603 to 2,346 s each on 16 vCPUs (Intel Xeon).", "RPBE single point on a slab in our DFT code, with a search for lower electronic states, 2 runs (90 to 99 atoms): 799 to 1,111 s each on 16 vCPUs (AMD EPYC, Intel Xeon).", "rev-vdW-DF2 force constants of an adsorbate by finite differences in our DFT code, 2 runs (99 atoms): 978 to 2,528 s each on 16 vCPUs (AMD EPYC, Intel Xeon)."]}